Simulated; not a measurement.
{"formula": "Mg6Pd2Pt", "space_group": "P-3m1", "property": "relaxed structure and formation energy", "method": {"name": "r²SCAN", "program": "our DFT code", "known_error": "On alloys and other crystals with few anions or none in our tests, it missed measured formation enthalpies by 0.05 eV per atom and volumes by 1.5% on average. Its competing phases and elements may have used any of our builds. Put on one zero, their energies agreed within 0.13 meV per atom in nine of ten, but about one magnetic run in fifty ended in another state."}, "notes": ["A learned potential took the relaxation's first steps, and DFT finished it. No distortion of lower symmetry was looked for, except any that an order of spins or orbitals brings, so the crystal may be unstable against one.", "The values with spin–orbit coupling rest on a further run, with no atom moved. All the others leave it out. In our tests on six compounds, our DFT code and VASP differed by 0.01 eV per atom on average in the coupling's effect on the formation energy.", "The hull is built from a list of measured and predicted phases of these elements, in the same method. Most of those were relaxed by a learned potential and then loosely by DFT, which in a few left the potential's cell as it was.", "In our tests the cohesive energies of 22 transition metals missed by 0.4 eV per atom on average, and a compound carries its elements' errors in proportion.", "The states at the Fermi level are averaged over about 0.1 eV.", "A label such as Mg1 counts that element's sites, in the structure's order.", "The formation energy is relative to hcp Mg, fcc Pd (ferromagnetic in r²SCAN, unlike the real metal; the moments lower that metal by about 10 meV per Pd atom) and fcc Pt.", "Our list of phases has no other structure of this formula, so none was compared."], "structure": {"cell": {"a": 4.586, "c": 8.647}, "sites": [["Mg", "2c", 0, 0, 0.2987], ["Mg", "2d", "1/3", "2/3", 0.0864], ["Mg", "2d", "1/3", "2/3", 0.437], ["Pd", "2d", "1/3", "2/3", 0.7532], ["Pt", "1a", 0, 0, 0]], "relaxed_in": "r²SCAN", "before_relaxation": {"source": "a calculated one from the Alexandria database", "space_group": "P-3m1", "cell": {"a": 4.617, "c": 8.744}, "sites": [["Mg", "2c", 0, 0, 0.2973], ["Mg", "2d", "1/3", "2/3", 0.0857], ["Mg", "2d", "1/3", "2/3", 0.4356], ["Pd", "2d", "1/3", "2/3", 0.7491], ["Pt", "1a", 0, 0, 0]]}}, "values": {"formation_energy_eV_per_atom": -0.537, "energy_above_hull_meV_per_atom": 74, "cohesive_energy_eV_per_atom": 3.22, "band_gap_eV": 0.0, "states_at_fermi_level_per_eV_per_atom": 0.34, "unenhanced_sommerfeld_coefficient_mJ_per_K2_per_mol_of_atoms": 0.79, "density_g_per_cm3": 5.84, "volume_Å3_per_atom": 17.5, "magnetic_order": "none", "formation_energy_with_spin_orbit_eV_per_atom": -0.525, "band_gap_with_spin_orbit_eV": 0.0, "states_at_fermi_level_with_spin_orbit_per_eV_per_atom": 0.33, "dimensions_of_bonding": 3, "is_polar": false, "nearest_neighbours_Å": {"Mg–Pt": 2.58, "Mg–Pd": 2.69}, "neighbours": {"Mg1": "1 Pt at 2.58 Å, 3 Pd at 2.69 Å and 6 Mg (3 at 2.91 and 3 at 3.22 Å)", "Mg2": "3 Pt at 2.75 Å, 4 Pd (1 at 2.88 and 3 at 2.99 Å) and 7 Mg (1 at 3.03, 3 at 3.04 and 3 at 3.22 Å)", "Mg3": "4 Pd (1 at 2.73 and 3 at 3.12 Å) and 7 Mg (3 at 2.86, 3 at 2.91 and 1 at 3.03 Å)", "Pd": "11 Mg at 2.69 to 3.12 Å", "Pt": "8 Mg (2 at 2.58 and 6 at 2.75 Å) [cube]"}, "shortest_distances_of_other_pairs_Å": {"Pd–Pt": 3.4}, "lowest_mixture_of_other_formulas": [{"formula": "Mg3Pt", "space_group": "P6_3cm", "share_of_atoms": 0.444, "formation_energy_eV_per_atom": -0.62, "structure_is_from": "the Materials Project"}, {"formula": "Mg2Pd", "space_group": "Fd-3m", "share_of_atoms": 0.333, "formation_energy_eV_per_atom": -0.528, "structure_is_from": "the Materials Project"}, {"formula": "MgPd", "space_group": "Pm-3m", "share_of_atoms": 0.222, "formation_energy_eV_per_atom": -0.717, "structure_is_from": "the Materials Project"}], "energy_above_that_mixture_meV_per_atom": 74}, "notes_on_the_results": {"notes": ["No lower state came from starting with parallel spins."]}, "run_times": {"relaxation_and_ground_state": ["The learned potential PET-MAD, first guess at the structure, which DFT may not use (9 atoms): 10 s on 4 vCPUs (AMD EPYC).", "Our DFT code, r²SCAN single point, 5 runs (9 atoms): from 11 s (243 k-points, light settings) to 27 s (726 k-points) on 4 vCPUs (Intel Xeon), summing to 88 s.", "Our DFT code, r²SCAN relaxation (9 atoms, 288 k-points, 5 steps): 8 s on 16 vCPUs (AMD EPYC).", "Our DFT code, r²SCAN single point with band energies (9 atoms, 375 k-points, bands at 178 k-points): 10 s on 16 vCPUs (Intel Xeon).", "Our DFT code, r²SCAN single point with density of states (9 atoms, 196 k-points, 1,568-point k-mesh for the density of states): 8 s on 16 vCPUs (AMD EPYC).", "Our DFT code, r²SCAN+SOC single point with density of states (9 atoms, 196 k-points, 1,568-point k-mesh for the density of states): 12 s on 16 vCPUs (AMD EPYC).", "Together these used 17 vCPU-minutes."]}}